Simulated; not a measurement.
{"formula": "Na3Co(NO2)6", "space_group": "R-3", "property": "spin–orbit splittings at the band edges", "method": {"name": "r²SCAN with spin–orbit coupling", "program": "dft", "known_error": "In our tests on 11 semiconductors with no atom heavier than tellurium, r²SCAN's split-off energies were typically 5% under the measured ones (in Carrier and Wei, arXiv:cond-mat/0403409), while its gaps are usually too narrow, and its spin splittings have had only one test against measurement (Sakano et al., arXiv:1205.3005)."}, "notes": ["The bands, and so the gap, were made self-consistent with spin–orbit coupling, with no atom moved.", "The crystal has an inversion, which with time reversal keeps every level twofold, so no band's spins are split.", "Coordinates of k are in the reciprocal axes of the conventional cell.", "The remaining notes are on the crystal's structure and ground state.", "In a compound of low-spin Fe, Co or Ni without moments, the gap in r²SCAN+U can be too wide as well as too narrow."], "values": {"r²SCAN_gap_without_the_coupling_eV": 2.84, "r²SCAN_gap_with_the_coupling_eV": 2.84, "valence_top_at": "zone-boundary point k = (0, 0, 1.5)", "conduction_bottom_at": "zone-boundary point k = (0, 0.5, 1)", "valence_spin_splitting_meV": 0, "valence_spin_splitting_coefficient_α_eV_Å": 0, "conduction_spin_splitting_meV": 0, "conduction_spin_splitting_coefficient_α_eV_Å": 0}, "structure": {"cell": {"a": 7.812, "c": 14.705}, "sites": [["Na", "3a", 0, 0, 0], ["Na", "6c", 0, 0, 0.2345], ["Co", "3b", 0, 0, 0.5], ["N", "18f", 0.0888, 0.539, 0.2399], ["O", "18f", 0.0717, 0.5348, 0.8002], ["O", "18f", 0.0893, 0.5285, 0.3231]], "relaxed_in": "r²SCAN+U (U = 2.3 eV on Co)", "starting_structure": "a measured one from the Crystallography Open Database"}, "ground_state": {"method": "r²SCAN+U", "program": "dft", "energy_above_hull_meV_per_atom": 123, "magnetic_order": "none"}, "notes_on_the_results": {"notes": ["Without the coupling, neither edge is a threefold level that lies clear of the other bands, so no split-off energy is given."]}, "run_times": {"this_property": ["r²SCAN single point (22 atoms, 50 k-points): 7 s on 4 vCPUs (AMD EPYC).", "r²SCAN single point (22 atoms, 162 k-points): 8 s on 16 vCPUs (AMD EPYC).", "r²SCAN single point with band energies, 3 runs (22 atoms, 50 k-points): from 7 s (bands at 42 k-points) to 11 s (bands at 99 k-points) on 16 vCPUs (AMD EPYC), summing to 27 s.", "r²SCAN+SOC single point with band energies (22 atoms, 50 k-points, with a search for the band edges over many further k-points): 13 s on 16 vCPUs (AMD EPYC).", "Together these used 13 vCPU-minutes."]}}